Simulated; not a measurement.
{"property": "how strain changes a hop's barrier", "host": "zinc-blende GaAs", "formula": "GaAs", "defect": "an interstitial S", "symbol": "S_i", "method": "Plane-wave PAW DFT, in a supercell of 256 sites with one k-point away from Γ, Gaussian smearing of 0.01 eV and no symmetry, at 0 K and without vibrations, dispersion or spin–orbit coupling. The starts are the lowest form and the highest saddle of the lowest path for long-range travel that a search with elastic bands had found in r²SCAN, without strain and with an older build. r²SCAN relaxed the atoms to 0.005 eV/Å without strain, and to 0.01 at each strain of the series. The saddle, to twice those forces, came from a minimum-mode search that tested its curvature and order once but not its ends, and was mostly followed by relaxations across that mode and our own Newton steps along it. HSE06 and PBEsol each moved the atoms again, without strain. Each method has its own lattice and elastic constants, and its cutoff's middle is 450 eV in r²SCAN, 390 eV in HSE06 and 390 eV in PBEsol. Each relaxed cell was searched for lower electronic states. A strained one starts from the unstrained structure and magnetic order, so another form may come lower under strain. Dipoles come from the stress less the perfect supercell's, averaged over the defect's own symmetry.", "known_error": "This kind missed its check against measurements. The main methods missed five measured migration volumes, all small, by 93% of their mean size on average. Only one was in a host with a gap, germanium, where r²SCAN has the right sign but over twice the size. No saddle's anisotropy was checked. A migration volume can depend on the supercell's size, mostly in oxides and Ge. In r²SCAN a larger supercell changed 13 of 77 migration volumes by over 10% and 0.5 Å³, with a median of 19% among those. Ten of them were among the 32 in oxides, and two among the five in Ge.", "definitions": "Strain and stress are positive in tension. The conventional cell's a lies along x and its b in the plane of x and y, and tensors are listed as xx, yy, zz, yz, xz and xy. The elastic dipole is minus the formation energy's slope in the strain, with the atoms' chemical potentials fixed. The relaxation volume is that energy's slope in the pressure, where 1 Å³ is 6.24 meV/GPa. It's the crystal's change of volume at a fixed number of sites. An atom's listed neighbours are only its nearest, and may leave out bonds that are over about a tenth longer. The barrier is the saddle's energy over the lowest form's, which needn't lie beside it, and leaves out the defect's formation. The migration dipole is the saddle's less the mean over the lowest form's orientations, and a positive migration volume means that pressure raises the barrier. Under biaxial strain the crystal is a film on the named plane with a free face, and under uniaxial stress a bar along the named direction with free sides, both by linear elasticity. Slopes are for the printed orientation under each equivalent plane or direction. The series takes at each sign the one that lowers the energy most, as if the defect could turn, and does so for the form and the saddle separately, so it gives the easiest copy of this hop, which needn't be enough for long-range travel. The barrier's slopes hold only while a strain splits the lowest form's orientations by less than kT.", "notes": ["This charge needn't be the stable one at a given Fermi level."], "host_crystal": {"space_group": "F-43m", "a_b_c_Å": {"r²SCAN": [5.668, 5.668, 5.668], "HSE06": [5.684, 5.684, 5.684], "PBEsol": [5.659, 5.659, 5.659]}, "volume_per_atom_Å3": {"r²SCAN": 22.76, "HSE06": 22.95, "PBEsol": 22.66}, "bulk_modulus_GPa": {"r²SCAN": 72, "HSE06": 72, "PBEsol": 69}, "elastic_constants_in_r²SCAN_GPa": {"C11": 117, "C12": 50, "C44": 60}, "band_gap_eV": {"r²SCAN": 0.96, "HSE06": 1.28, "PBEsol": 0.43}, "gap_under_pressure_meV_per_GPa": {"r²SCAN": 110.7, "HSE06": 117.0, "PBEsol": 107.0}}, "lowest_form": {"charge": 0, "net_spin_μB": 0, "structure_in_r²SCAN": {"point_group_within_0.04_Å": "m", "in_words": "One S lies between the sites, with 1 Ga at 2.19 Å and 1 As at 2.20 Å. One As has 1 S at 2.20 Å and 3 Ga at 2.42 to 2.46 Å, and lies 0.81 Å from a site of As, which in the perfect crystal has 4 neighbours at a mean 2.45 Å. The host's other largest moves are Ga by 0.60 Å and As by 0.33 Å.", "nearest_atoms_Å": ["As 0.77 -0.78 0.12", "S -0.77 0.78 -0.12", "Ga -1.48 1.47 -2.07", "Ga 1.80 -1.81 -1.81", "Ga 1.89 1.07 1.29", "Ga -1.08 -1.90 1.28", "As -2.78 2.77 -0.39"]}, "Bader_charges_and_volumes_in_r²SCAN": "S -0.83 e and 24.2 Å³; As -0.34 e and 25.0 Å³; the perfect host's As -0.77 e and 28.9 Å³; the perfect host's Ga +0.77 e and 16.6 Å³", "elastic_dipole_eV": {"r²SCAN": [10.1, 10.1, 12.1, -5.1, 5.1, -5.8], "HSE06": [9.8, 9.8, 11.6, -5.0, 5.0, -5.6], "PBEsol": [8.8, 8.8, 10.8, -4.4, 4.4, -4.8]}, "relaxation_volume_Å3": {"r²SCAN": 23.9, "HSE06": 23.1, "PBEsol": 22.0}}, "saddle": {"charge": 0, "net_spin_μB": 0, "structure_in_r²SCAN": {"point_group_within_0.04_Å": "mm2", "in_words": "One S lies between the sites, with 1 Ga at 2.14 Å and 2 As at 2.44 Å. One Ga has 1 S at 2.14 Å and 2 As at 2.36 Å, and lies 0.63 Å from a site of Ga, which in the perfect crystal has 4 neighbours at a mean 2.45 Å. The host's other largest moves are As by 0.48 Å and As by 0.48 Å.", "nearest_atoms_Å": ["Ga 0.00 -1.07 0.00", "S 0.00 1.07 0.00", "As -1.51 -2.06 -1.51", "As 1.51 -2.06 1.51", "As 1.72 1.19 -1.72", "As -1.72 1.19 1.72"]}, "Bader_charges_and_volumes_in_r²SCAN": "S -0.70 e and 22.9 Å³; Ga +0.91 e and 16.9 Å³", "elastic_dipole_eV": {"r²SCAN": [11.0, 14.8, 11.0, 0.0, -5.8, 0.0], "HSE06": [10.6, 14.4, 10.6, 0.0, -5.5, 0.0], "PBEsol": [9.9, 13.4, 9.9, 0.0, -4.9, 0.0]}, "relaxation_volume_Å3": {"r²SCAN": 27.1, "HSE06": 26.4, "PBEsol": 25.5}}, "hop": {"largest_moves_between_its_ends": "S by (0.7, 0.0, -0.7) Å and Ga by (-0.7, 0.0, 0.7) Å", "barrier_eV": {"r²SCAN": 0.77, "HSE06": 0.84, "PBEsol": 0.7}, "migration_dipole_eV": {"r²SCAN": [0.2, 4.0, 0.2, 0.0, -5.8, 0.0], "HSE06": [0.2, 4.0, 0.2, 0.0, -5.5, 0.0], "PBEsol": [0.4, 3.9, 0.4, 0.0, -4.9, 0.0]}, "migration_volume_Å3": {"r²SCAN": 3.2, "HSE06": 3.3, "PBEsol": 3.6}, "slopes_of_the_barrier": {"meV_per_%_of_biaxial_strain": {"(0 0 1), (1 0 0)": {"r²SCAN": -40, "HSE06": -40, "PBEsol": -39}, "(0 1 0)": {"r²SCAN": 30, "HSE06": 29, "PBEsol": 27}}, "meV_per_%_of_strain_under_uniaxial_stress": {"[1 1 0], [1 -1 0], [0 1 1], [0 1 -1]": {"r²SCAN": -20, "HSE06": -20, "PBEsol": -19}, "[1 0 -1]": {"r²SCAN": -44, "HSE06": -42, "PBEsol": -37}, "[1 0 1]": {"r²SCAN": 74, "HSE06": 70, "PBEsol": 64}}}, "classical_rates_with_an_assumed_prefactor_of_1e13_per_s": {"at_400_°C": {"log10_of_hops_per_s": {"r²SCAN": 7.2, "HSE06": 6.7, "PBEsol": 7.7}, "factor_at_1_GPa_of_pressure": {"r²SCAN": 0.7, "HSE06": 0.7, "PBEsol": 0.68}, "range_of_the_methods_in_decades": 1.1}}}, "agreement_of_the_methods": "Each of the defect's volumes and slopes has 3 methods. Of the 8 that aren't close to zero, they agree on every sign, and their range is a median 9% of the largest size.", "series_in_r²SCAN": {"hydrostatic_pressure": {"volume_change_%": [-1.5, 0.0, 1.5], "pressure_GPa": [1.13, 0.0, -1.05], "lowest_form": {"change_in_formation_energy_meV": [164, 0, -159], "mean_distance_from_S_to_its_1_nearest_Ga_Å": [2.183, 2.187, 2.19]}, "saddle": {"change_in_formation_energy_meV": [187, 0, -181], "mean_distance_from_S_to_its_1_nearest_Ga_Å": [2.135, 2.14, 2.145]}, "barrier_eV": [0.793, 0.771, 0.749]}, "biaxial_strain_on_(0 0 1)_unless_another_is_named": {"strain_%": [-2.0, -1.0, 0.0, 1.0, 2.0], "stress_GPa": [-2.68, -1.29, 0.0, 1.2, 2.31], "volume_change_per_unit_strain": 1.15, "lowest_form": {"plane": ["(0 0 1)", "(0 0 1)", null, "(0 1 0)", "(0 1 0)"], "change_in_formation_energy_meV": [200, 100, 0, -136, -275], "mean_distance_from_S_to_its_1_nearest_Ga_Å": [2.187, 2.186, 2.187, 2.19, 2.196]}, "saddle": {"plane": ["(0 1 0)", "(0 1 0)", null, "(0 0 1)", "(0 0 1)"], "change_in_formation_energy_meV": [189, 94, 0, -166, -334], "mean_distance_from_S_to_its_1_nearest_Ga_Å": [2.14, 2.14, 2.14, 2.145, 2.151]}, "barrier_eV": [0.76, 0.765, 0.771, 0.742, 0.711]}, "uniaxial_stress_along_[1 1 0]_unless_another_is_named": {"strain_%": [-1.0, 0.0, 1.0], "stress_GPa": [-1.26, 0.0, 1.19], "volume_change_per_unit_strain": 0.56, "lowest_form": {"direction": ["[1 1 0]", null, "[0 1 -1]"], "change_in_formation_energy_meV": [-12, 0, -120], "mean_distance_from_S_to_its_1_nearest_Ga_Å": [2.186, 2.187, 2.192]}, "saddle": {"direction": ["[1 0 1]", null, "[1 0 -1]"], "change_in_formation_energy_meV": [-14, 0, -104], "mean_distance_from_S_to_its_1_nearest_Ga_Å": [2.14, 2.14, 2.139]}, "barrier_eV": [0.769, 0.771, 0.786]}}, "run_times": ["r²SCAN relaxation and search for lower states of the perfect supercell, in the DFT code (256 atoms): 281 s on 32 vCPUs (AMD EPYC).", "r²SCAN relaxation and search for lower states, in the DFT code (257 atoms): 585 s on 32 vCPUs (AMD EPYC 9755).", "r²SCAN relaxations and searches for lower states under strain of the perfect supercell, in the DFT code, 7 runs (256 atoms): 473 to 864 s each on 32 vCPUs (AMD EPYC, Intel Xeon).", "r²SCAN relaxations and searches for lower states under strain, in the DFT code (257 atoms): 4,472 s on 32 vCPUs (AMD EPYC 9755).", "r²SCAN saddle search and search for lower states, in the DFT code (257 atoms): 2,565 s on 32 vCPUs (AMD EPYC 9755).", "r²SCAN saddle searches and searches for lower states under strain, in the DFT code (257 atoms): 4,202 s on 32 vCPUs (AMD EPYC 9755).", "HSE06 relaxation and search for lower states of the perfect supercell, in the DFT code (256 atoms): 90 s on one H200.", "HSE06 relaxation and search for lower states, in the DFT code (257 atoms): 101 s on one H100.", "HSE06 saddle search and search for lower states, in the DFT code (257 atoms): 103 s on one H100.", "PBEsol relaxation and search for lower states of the perfect supercell, in the DFT code (256 atoms): 171 s on 32 vCPUs (AMD EPYC).", "PBEsol relaxation and search for lower states, in the DFT code (257 atoms): 362 s on 32 vCPUs (AMD EPYC 9755).", "PBEsol saddle search and search for lower states, in the DFT code (257 atoms): 359 s on 32 vCPUs (AMD EPYC 9755)."]}